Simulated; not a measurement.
{"step": "Ni(CH2CHCH2)* + H* → Ni* + CH3CHCH2*", "face": "NiSi(111)", "about": "Part of a network of reactions for the thermal atomic layer deposition of NiSi on itself. The slab was cut from the crystal at rev-vdW-DF2's lattice (a = 5.156, b = 3.364, c = 5.600 Å), and is 8.2 Å thick, with its lowest 57% of atoms held and Ni and Si outermost. In rev-vdW-DF2 it had the lowest surface energy, by only 1 to 3%, of 39 endings of 9 low-index faces that aren't polar, each in its smallest cell, at chemical potentials midway between those of the film's equilibria with its two neighbouring solids. In rev-vdW-DF2's tests of this slab with Cl, CO and an adatom, a finer k-mesh than the energies' moved an energy of adsorption by up to 0.01 eV (0.8%), a wider cell (where the site was the same) by 0.009 eV (0.7%), and more held layers by 0.03 eV (2.3%), where the percentages are of those energies' mean size.", "method": "Plane-wave PAW DFT in our DFT code. rev-vdW-DF2 made the structures and vibrations, from starts that learned potentials proposed, and r²SCAN+rVV10, optB88-vdW and RPBE are single points on those structures. optB88-vdW is close kin to rev-vdW-DF2, so their agreement shows little, and RPBE has no dispersion, so it binds large fragments too weakly. A star marks what is adsorbed. Each fragment is alone in its cell on a clean face, where a film that grows is crowded and rough. Energies are electronic, with no zero-point energy unless they say so. The slab is Ni42Si48, with its lowest 51 atoms held, in a cell of 1.16 nm² by 25 Å, with a dipole correction. Its k-mesh is 2×2 shifted for structures and 3×3 shifted for energies, which are extrapolated from a Gaussian smearing of 0.2 eV. Each energy had a search for lower electronic states. rev-vdW-DF2's also tested for a magnet, and the other methods have spin only where it found one. Wavenumbers are with the slab held still, so by the reduced mass the stretch of a bond to one of its atoms is too low, by up to about half where that atom is much the lighter. Reactants and products are each at their lowest found, and apart, from runs that aren't among those timed here. Atoms count as bonded within 1.22 times the sum of their covalent radii plus 0.1 Å, and hollows of different stacking aren't told apart.", "search": "The learned potential PET-MAD began 64 scans, and refined the lowest, which it also tried at 24 other places. Another learned potential climbed from 32 copies of the lowest tops. DFT tried 2 of the lowest paths, and a lower one may exist. Moves between sites and conformers are taken to be faster than the step. One calculator jumped between all these structures, which is the likely cause of any warning on its trajectory's energy.", "known_errors": ["Against 15 barriers of small molecules on Ru, Rh, Ir and NiAl, derived from measurements (three are those of functionals that match molecular beams, one of them RPBE), the mean absolute error was 0.41 eV (46% of the mean size) in rev-vdW-DF2, 0.50 (55%) in r²SCAN+rVV10, 0.35 (39%) in optB88-vdW and 0.16 (18%) in RPBE. On average rev-vdW-DF2 put the 7 from the gas 0.56 eV (77%) too low, the 5 splittings on the surface 0.29 eV (31%) too low and the 3 recombinations 0.28 eV (22%) too high. In rev-vdW-DF2, 29 differences between them of over 0.2 eV (0.87 on average) were 58% off, and 86% had the right sign. So rev-vdW-DF2 missed our pass mark (0.2 eV and 25%, with differences under 50% off and 85% right in sign). RPBE met it. Trends between faces are barely tested. No measured case had a halogen, a precursor or a large ligand, or was on Mo or a silicide.", "In all 26 whole reactions that were checked against tabulated enthalpies (of metal halides, carbonyls and RuO₄), all four methods put the way from the gaseous precursor to the film too far uphill, by a mean 1.6 to 1.9 eV a molecule (47% to 57% of the mean size). Their spread doesn't show this error, and how it's shared among the steps is unknown.", "A random 162 steps were searched again on PET-MAD alone, about three times as hard and from another seed. In rev-vdW-DF2 its top was over 0.1 eV lower (about 14% of a typical barrier) in 24, and that much higher in 11. Only 10 of the lower ones were converged saddles that lead to the products, and those were at most 0.5 eV lower.", "As a test of the program alone, VASP made r²SCAN+rVV10 single points on the same structures for 1099 steps of smaller fragments without spin. Its barriers differed from our DFT code's by a mean 0.004 eV (0.6% of their mean size), and by at most 0.03."], "outcome": "The top is a saddle that was converged on DFT's forces, with a negative curvature along its mode. DFT relaxations from its two sides gave the structures before and after it. Those could stop at 0.05 eV/Å, so either may be a shelf and no true minimum. It's the highest point of a path of several stages, not all of which DFT followed.", "top_above_the_reactants_eV": {"rev-vdW-DF2": 1.32, "r²SCAN+rVV10": 1.5, "optB88-vdW": 1.33, "RPBE": 1.19, "range": "0.31 eV, 23% of their mean size (0.18 eV without RPBE)"}, "reaction_energy_eV": {"rev-vdW-DF2": -0.03, "r²SCAN+rVV10": 0.03, "optB88-vdW": 0.0, "RPBE": -0.08, "range": "0.11 eV, of values near zero (0.06 eV without RPBE)", "signs": "too near zero to tell"}, "rates": {"about": "By transition-state theory, at kT/h over the highest in free energy of the top and the two sides, with no tunnelling, diffusion or count of equivalent paths. Where two fragments meet, a constant is per site, and is to be multiplied by both coverages. The adsorbate's atoms vibrate harmonically on a rigid slab, with imaginary modes and those under 50 cm⁻¹ raised to that, which understates the entropy of what is loosely bound.", "°C": [200, 300, 400], "forward": {"rev-vdW-DF2_zero_point_change_to_the_top_eV": -0.07, "rev-vdW-DF2_prefactor_over_the_top_at_300_°C_per_s": "3.1e+13", "log10_rate_constant_per_s": {"rev-vdW-DF2": [0.2, 2.5, 4.2], "r²SCAN+rVV10": [-1.8, 0.9, 2.9], "optB88-vdW": [0.0, 2.4, 4.1], "RPBE": [1.5, 3.7, 5.2], "range": [3.3, 2.8, 2.3], "range_without_RPBE": [2.0, 1.6, 1.3]}}, "backward": {"rev-vdW-DF2_zero_point_change_to_the_top_eV": -0.19, "rev-vdW-DF2_prefactor_over_the_top_at_300_°C_per_s": "5.2e+13", "log10_rate_constant_per_s": {"rev-vdW-DF2": [1.3, 3.5, 5.2], "r²SCAN+rVV10": [0.0, 2.5, 4.2], "optB88-vdW": [1.4, 3.7, 5.3], "RPBE": [2.1, 4.2, 5.7], "range": [2.1, 1.7, 1.5], "range_without_RPBE": [1.4, 1.2, 1.1]}}}, "in_rev-vdW-DF2": {"apart": {"Ni(CH2CHCH2)*": "Ni to 1 Ni and 3 Si; C to 1 Si", "H*": "H to 1 Si", "Ni*": "Ni to 3 Ni and 3 Si", "CH3CHCH2*": "C to 1 Si (×2)"}, "along_the_path": {"before": {"eV_against_the_top_on_the_structures_mesh": -0.98, "parting_Ni1–C7_Å": 2.07, "forming_C2–H10_Å": 3.76, "bonded": "Ni to 2 Ni and 3 Si; H to 1 Si"}, "top": {"eV_against_the_top_on_the_structures_mesh": 0.0, "parting_Ni1–C7_Å": 2.02, "forming_C2–H10_Å": 1.61, "bonded": "Ni to 2 Ni and 3 Si; H to 1 Si"}, "after": {"eV_against_the_top_on_the_structures_mesh": -1.07, "parting_Ni1–C7_Å": 2.08, "forming_C2–H10_Å": 1.1, "bonded": "Ni to 2 Ni and 3 Si"}}, "at_the_top": {"bonds_to_the_slab_Å": {"Ni1–Si(s)": [2.23, 2.28, 2.29], "Ni1–Ni(s)": [2.55, 2.69], "H10–Si(s)": [1.64]}, "own_bonds_Å": {"C2–C5": 1.39, "Ni1–C7": 2.02, "C5–C7": 1.43}, "bader_charge_e": -0.6, "bader_charges_e": {"Ni1": -0.17, "C2": -0.07, "C5": -0.04, "C7": -0.15}, "work_function_eV": {"clean": 4.92, "with_it": 4.54}, "d_band_centre_of_the_bonded_atoms_when_clean_eV": -2.1, "largest_move_of_a_slab_atom_Å": 0.19, "wavenumbers_cm-1": "864i 58 77 95 148 200 205 231 362 396 464 533 690 825 832 913 942 976 1008 1191 1215 1328 1376 1434 1520 3000 3025 3027 3074 3118", "structure_Å": "Ni1 0.00 0.00 0.60; C2 -2.01 1.72 2.95; H3 -2.14 2.75 3.30; H4 -2.80 1.01 3.24; C5 -0.73 1.24 2.72; H6 0.09 1.97 2.68; C7 -0.37 -0.14 2.57; H8 0.61 -0.43 2.95; H9 -1.15 -0.87 2.81; H10 -2.83 2.07 1.60; Ni(s) 1.26 0.91 -1.42; Si(s) -0.75 1.79 -0.62; Si(s) -1.08 -1.80 -0.17; Ni(s) -2.51 0.08 -0.36; Si(s) 2.09 -0.77 0.11; Si(s) -3.09 2.35 0.00"}}, "run_times": ["a search for a fragment's poses with the learned potential PET-MAD (99 atoms): 912 s on 16 vCPUs (AMD EPYC).", "a search for a step's saddles with the learned potential PET-MAD (100 atoms): 4,721 s on 16 vCPUs (AMD EPYC).", "rev-vdW-DF2 search for a saddle and its ends in our DFT code, with the learned potential PET-MAD choosing the steps (100 atoms): 4,461 s on 16 vCPUs (AMD EPYC).", "rev-vdW-DF2 relaxation of a slab in our DFT code (90 atoms): 40 s on 16 vCPUs (AMD EPYC).", "rev-vdW-DF2 single point on a slab in our DFT code, with a search for lower electronic states, 3 runs (90 to 100 atoms): 27 to 418 s each on 16 vCPUs (AMD EPYC).", "r²SCAN+rVV10 single point on a slab in our DFT code, with a search for lower electronic states, 2 runs (90 to 100 atoms): 126 to 230 s each on 16 vCPUs (AMD EPYC).", "optB88-vdW single point on a slab in our DFT code, with a search for lower electronic states, 2 runs (90 to 100 atoms): 44 to 73 s each on 16 vCPUs (AMD EPYC).", "RPBE single point on a slab in our DFT code, with a search for lower electronic states, 2 runs (90 to 100 atoms): 29 to 53 s each on 16 vCPUs (AMD EPYC).", "searches for saddles and their ends with a learned potential, and not DFT (100 atoms): 28 s on one shared H100.", "rev-vdW-DF2 force constants of an adsorbate by finite differences in our DFT code, 2 runs (100 atoms): 668 to 723 s each on 16 vCPUs (AMD EPYC)."]}